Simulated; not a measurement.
{"formula": "GdIn3", "space_group": "Pm-3m", "property": "relaxed structure and ground state", "method": {"name": "r²SCAN", "program": "VASP 6.6.1", "in_general": "The crystal is relaxed with density functional theory in VASP, a plane-wave PAW code, using r²SCAN, a meta-GGA functional, with spin. DFT starts from a learned potential's guess (PET-MAD or PET-OMat) where that lies near the starting structure, and from the starting structure too where the guess goes far. A few collinear magnetic orders are tried wherever a moment survives, and the relaxation keeps the starting symmetry unless such an order lowers it. All this is at 0 K, for perfectly ordered crystals, without zero-point energy, spin–orbit coupling, a Hubbard U or long-range dispersion forces. VASP gives the energies, forces and stresses, and our own optimiser moves the atoms and the cell, with the stress corrected for the finite cutoff."}, "structure": {"cell": {"a": 4.639}, "sites": [["Gd", "1a", 0, 0, 0], ["In", "3c", 0, 0.5, 0.5]], "relaxed_in": "r²SCAN", "starting_structure": "a calculated one from the Materials Project", "before_relaxation": {"space_group": "Pm-3m", "cell": {"a": 4.639}, "sites": [["Gd", "1a", 0, 0, 0], ["In", "3c", 0, 0.5, 0.5]]}}, "values": {"volume_Å3_per_atom": 24.96, "density_g_per_cm3": 8.34, "formation_energy_eV_per_atom": -0.529, "cohesive_energy_eV_per_atom": 3.33, "band_gap_eV": 0.0, "magnetic_order": "antiferromagnetic", "net_spin_moment_μB_per_formula_unit": 0.0, "largest_atomic_spin_moment_μB": 7.21}, "notes_on_the_results": {"notes": ["Relaxed GdIn₃: space group Pm-3m, 4 atoms in the primitive cell, 24.96 Å³ per atom, 8.34 g/cm³", "Neighbours: Gd has 12 In at 3.28 Å [cuboctahedron]. In has 4 Gd at 3.28 Å and 8 In at 3.28 Å [cuboctahedron].", "Formation energy: −0.529 eV per atom, from ferromagnetic hcp Gd (space group P6_3/mmc) and tetragonal In (space group I4/mmm).", "Cohesive energy: 3.33 eV per atom, from free atoms. The elements' own are Gd 4.02, In 2.40. These all leave out spin–orbit coupling, which usually lowers a free atom's energy more than a bound one's, and so would probably lower the crystal's cohesive energy.", "Magnetism: antiferromagnetic, with no net moment. Spins are opposed in 2/3 of the Gd–Gd pairs at 4.64 Å and in 2/3 at 6.56 Å. The spins form alternating (110) layers, 3.3 Å apart. The moments within atomic spheres, whose radii are about 0.4 of each atom's shortest bond and so grow with it, are Gd ±7.21 μB.", "This is the lowest state found from four collinear starts. On the structure relaxed from parallel spins, rougher runs with fewer k-points give the states these energies in meV per Gd, by the share of Gd–Gd pairs that are opposed: this order (2/3 at 4.64 Å), −30; 1/3 at 4.64 Å, −25; all at 4.64 Å, −9.0; parallel, 0. With the full k-points, and relaxed only where that promised a gain, this state lies 36 meV per Gd below parallel spins. Relaxing this order promised next to no gain, so its structure is the one to which the parallel start relaxed.", "Band gap (r²SCAN): none, so it is a metal. The density of states at the Fermi level, averaged over about 0.1 eV, is 0.43 per eV per atom."]}, "run_times": {"this_calculation": ["VASP, r²SCAN single point, 5 runs (spin-polarised, light settings): from 74 s (4 atoms, 54 k-points) to 14 min (8 atoms, 128 k-points) on 4 vCPUs (Intel Xeon), summing to 39 min.", "VASP, r²SCAN single point (8 atoms, 216 k-points, spin-polarised): 7.8 min on 16 vCPUs (Intel Xeon).", "The learned potential PET-OMat, finite-difference Hessian to precondition DFT's relaxation, 2 runs (4 atoms): 8 s each on 4 vCPUs (AMD EPYC).", "VASP, r²SCAN relaxation (4 atoms, 256 k-points, spin-polarised, 3 steps): 5.4 min on 4 vCPUs (Intel Xeon).", "VASP, r²SCAN relaxation (4 atoms, 1,024 k-points, spin-polarised, 3 steps): 6.3 min on 16 vCPUs (Intel Xeon).", "VASP, r²SCAN single point with band energies (8 atoms, 216 k-points, bands at 69 k-points, spin-polarised): 17 min on 16 vCPUs (Intel Xeon).", "Together these used 11 vCPU-hours."]}}